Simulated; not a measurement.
{"formula": "Ba2Cu2TeSF2", "space_group": "P4mm", "property": "shifts of the vibrations at Γ with pressure", "method": {"name": "harmonic modes at Γ, from force constants by perturbation theory in r²SCAN, in cells with 2% less and more volume, with the shape and atoms relaxed", "program": "The DFT code, with our own scripts for the modes and their slopes", "known_error": "In our tests on 14 insulators without moments, half of 62 measured slopes, all under 10 cm⁻¹ per GPa, were met within 0.4, and nine in ten within 1.1."}, "notes": ["A Grüneisen parameter is −d ln ν/d ln V, and a slope is that times the frequency over the bulk modulus, both at zero pressure and 0 K.", "A line whose frequency is imaginary or zero is given no shift.", "In our tests, two codes' Grüneisen parameters differed by up to 0.15 for lines above 170 cm⁻¹, and mostly by up to 0.4 for those from 90 to 150, and none under 90 was compared. For a line near 90 cm⁻¹ that pressure softens fast, they were −5.9 and −4.4.", "Polar modes are taken at their transverse frequencies.", "A negative frequency is an imaginary one.", "The values leave out spin–orbit coupling.", "The remaining notes are on the crystal's structure and ground state.", "r²SCAN puts Cu's and Ag's filled d levels too high, so such a compound's gap is typically 0.6 to 1.1 eV too narrow, and can close."], "caution": "Some of these results are doubtful; see the notes after them.", "values": {"highest_mode_slope_cm-1_per_GPa": null, "highest_mode_gruneisen_parameter": null, "least_gruneisen_parameter_of_modes_from_50_cm-1": null, "modes": [{"frequency_cm-1": -31, "symmetry": "E", "allowed_in": "Raman and infrared", "gruneisen_parameter": null, "slope_cm-1_per_GPa": null, "kinetic_energy_and_motion": "Cu 84%"}, {"frequency_cm-1": 66, "symmetry": "E", "allowed_in": "Raman and infrared", "gruneisen_parameter": null, "slope_cm-1_per_GPa": null, "kinetic_energy_and_motion": "Ba 45%, Cu 35%, Te 16%"}, {"frequency_cm-1": 86, "symmetry": "A1", "allowed_in": "Raman and infrared", "gruneisen_parameter": null, "slope_cm-1_per_GPa": null, "kinetic_energy_and_motion": "Ba 47%, Te 26%, Cu 21%"}, {"frequency_cm-1": 87, "symmetry": "E", "allowed_in": "Raman and infrared", "gruneisen_parameter": null, "slope_cm-1_per_GPa": null, "kinetic_energy_and_motion": "Ba 84%"}, {"frequency_cm-1": 99, "symmetry": "B1", "allowed_in": "Raman", "gruneisen_parameter": null, "slope_cm-1_per_GPa": null, "kinetic_energy_and_motion": "Cu 100%"}, {"frequency_cm-1": 121, "symmetry": "E", "allowed_in": "Raman and infrared", "gruneisen_parameter": null, "slope_cm-1_per_GPa": null, "kinetic_energy_and_motion": "Te 34%, Cu 30%, S 28%"}, {"frequency_cm-1": 124, "symmetry": "A1", "allowed_in": "Raman and infrared", "gruneisen_parameter": null, "slope_cm-1_per_GPa": null, "kinetic_energy_and_motion": "Cu 35%, Ba 33%, Te 31%"}, {"frequency_cm-1": 144, "symmetry": "A1", "allowed_in": "Raman and infrared", "gruneisen_parameter": null, "slope_cm-1_per_GPa": null, "kinetic_energy_and_motion": "Ba 62%, Cu 22%"}, {"frequency_cm-1": 166, "symmetry": "E", "allowed_in": "Raman and infrared", "gruneisen_parameter": null, "slope_cm-1_per_GPa": null, "kinetic_energy_and_motion": "S 62%, Te 18%, Cu 17%; stretches Cu–S"}, {"frequency_cm-1": 205, "symmetry": "E", "allowed_in": "Raman and infrared", "gruneisen_parameter": null, "slope_cm-1_per_GPa": null, "kinetic_energy_and_motion": "F 88%; stretches Ba–F"}, {"frequency_cm-1": 206, "symmetry": "A1", "allowed_in": "Raman and infrared", "gruneisen_parameter": null, "slope_cm-1_per_GPa": null, "kinetic_energy_and_motion": "S 69%"}, {"frequency_cm-1": 207, "symmetry": "B1", "allowed_in": "Raman", "gruneisen_parameter": null, "slope_cm-1_per_GPa": null, "kinetic_energy_and_motion": "F 100%; stretches Ba–F"}, {"frequency_cm-1": 262, "symmetry": "E", "allowed_in": "Raman and infrared", "gruneisen_parameter": null, "slope_cm-1_per_GPa": null, "kinetic_energy_and_motion": "F 98%; stretches Ba–F"}, {"frequency_cm-1": 278, "symmetry": "A1", "allowed_in": "Raman and infrared", "gruneisen_parameter": null, "slope_cm-1_per_GPa": null, "kinetic_energy_and_motion": "F 79%; stretches Ba–F"}], "bulk_modulus_GPa": 58, "percent_change_of_axes_for_1_percent_of_volume": {"a": 0.28, "c": 0.43}}, "structure": {"cell": {"a": 4.242, "c": 9.36}, "sites": [["Ba", "1a", 0, 0, 0], ["Ba", "1b", 0.5, 0.5, 0.3331], ["Cu", "2c", 0.5, 0, 0.7016], ["Te", "1a", 0, 0, 0.5314], ["S", "1b", 0.5, 0.5, 0.8347], ["F", "2c", 0.5, 0, 0.1684]], "relaxed_in": "r²SCAN", "starting_structure": "a calculated one from the Open Quantum Materials Database"}, "ground_state": {"method": "r²SCAN", "program": "dft", "energy_above_hull_meV_per_atom": 20, "magnetic_order": "none"}, "notes_on_the_results": {"notes": ["An imaginary frequency means that in r²SCAN the crystal would distort along that vibration. Moving the atoms along the vibration at 31i cm⁻¹ would lower the space group to Cm or Pm, or further, depending on how its components are combined.", "No shift counts as a value, since the structure is unstable as calculated.", "Its harmonic spectrum, by frozen waves, has a mode of 32i cm⁻¹ at Z, so the crystal may distort at 0 K, and all of this is for the undistorted structure."]}, "run_times": {"this_property": ["r²SCAN relaxation in a fixed cell, 7 runs (8 atoms, 256 k-points): from 15 s (1 step) to 38 s (4 steps) on 4 vCPUs (AMD EPYC), summing to 2.9 min.", "r²SCAN DFPT Γ-point phonons with their ground state, 3 runs (8 atoms, 100 k-points): 12 to 16 s each on 16 vCPUs (AMD EPYC), summing to 41 s.", "Together these used 23 vCPU-minutes."]}}